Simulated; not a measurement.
{"material": "amorphous Si₆₄Ge₃₆ oxide", "nominal_atomic_percent": {"Ge": 12.0, "O": 66.67, "Si": 21.33}, "how_its_cells_were_made": "The learned potential PET-MAD-S 1.6 cooled 6 melts of about 100 atoms (starting temperature 3900 to 4500 K) at 87 to 99 K/ps, with its pressure corrected to DFT's, to 45% of their starting temperature, and then to 300 K in a few ps. VASP, in r²SCAN+rVV10 without spin, then relaxed each glass's atoms and volume at 0 K. Springs kept the hot anions from pairing. So fast a quench leaves more disorder than a real glass has, and the composition may really crystallise or unmix.", "cell": "Number 1 of 6. One cell's values scatter about the glass's.", "atoms_in_the_cell": {"Ge": 12, "O": 66, "Si": 21}, "structure": {"method": "A learned potential's quench, last relaxed in r²SCAN+rVV10 by our DFT code.", "cubic_cell_side_angstrom": 11.47, "positions_angstrom": {"Ge": [[3.53, 5.63, 1.91], [10.82, 1.38, 7.24], [4.77, 0.59, 7.9], [11.25, 5.63, 4.75], [6.39, 8.03, 9.58], [2.57, 9.51, 6.14], [9.86, 7.81, 6.59], [2.14, 9.81, 1.1], [10.58, 1.43, 2.86], [7.76, 5.85, 5.6], [2.77, 6.58, 4.7], [4.46, 3.32, 9.07]], "O": [[3.54, 5.9, 6.08], [2.96, 11.08, 1.92], [10.48, 0.54, 8.71], [0.61, 6.07, 10.43], [9.57, 2.42, 3.87], [2.79, 2.86, 8.88], [4.77, 3.56, 5.48], [10.51, 8.61, 7.98], [0.39, 10.09, 1.32], [5.29, 9.24, 10.15], [3.09, 2.13, 4.05], [2.25, 10.89, 5.11], [0.57, 0.96, 3.68], [2.32, 3.26, 6.3], [9.77, 11.45, 2.34], [9.02, 9.02, 5.65], [1.94, 8.52, 2.31], [10.88, 4.12, 5.53], [8.73, 6.78, 1.31], [7.93, 7.98, 10.41], [8.76, 6.47, 6.92], [2.2, 8.15, 5.14], [3.17, 6.14, 9.84], [4.57, 6.23, 0.66], [1.94, 5.63, 1.23], [7.59, 11.07, 1.13], [10.86, 5.39, 1.13], [6.79, 8.57, 1.22], [0.3, 10.03, 9.77], [1.39, 9.84, 7.38], [11.19, 7.05, 5.75], [7.76, 7.11, 4.36], [4.14, 9.27, 6.84], [2.18, 2.18, 1.46], [9.45, 2.19, 6.52], [4.72, 4.13, 10.58], [4.81, 4.56, 7.91], [9.98, 5.64, 3.52], [0.12, 9.84, 4.02], [5.78, 6.44, 9.81], [7.77, 9.6, 3.37], [10.88, 7.77, 2.51], [11.02, 2.29, 1.43], [3.9, 4.01, 2.4], [4.72, 11.4, 0.0], [0.76, 0.99, 10.87], [9.83, 0.02, 11.1], [3.96, 1.2, 6.47], [1.47, 5.05, 8.12], [5.42, 10.52, 2.45], [4.67, 1.57, 2.06], [5.46, 1.92, 8.81], [6.11, 5.82, 6.05], [2.85, 9.57, 11.0], [1.42, 7.7, 8.69], [8.21, 4.2, 5.25], [3.76, 11.15, 9.02], [6.03, 10.98, 7.38], [1.41, 5.59, 4.16], [6.35, 9.14, 5.44], [11.32, 0.2, 6.05], [9.33, 9.23, 0.8], [0.9, 3.64, 11.21], [3.84, 6.6, 3.32], [6.51, 8.4, 7.89], [0.38, 2.62, 7.88]], "Si": [[0.69, 11.21, 4.73], [7.73, 8.71, 4.71], [3.54, 2.49, 5.56], [4.49, 0.05, 1.6], [4.82, 4.94, 6.35], [0.73, 5.16, 0.29], [1.68, 6.22, 9.23], [9.52, 3.24, 5.27], [3.4, 2.5, 2.5], [1.72, 3.48, 7.79], [4.16, 10.35, 10.37], [10.1, 6.41, 2.1], [5.75, 9.44, 6.9], [6.87, 9.95, 2.07], [11.12, 0.03, 10.11], [9.21, 10.85, 0.95], [0.38, 9.03, 2.63], [8.19, 8.1, 0.54], [4.55, 5.76, 10.59], [0.88, 2.21, 0.5], [0.53, 9.04, 8.49]]}}, "density": {"method": "The volume that VASP's r²SCAN+rVV10 gave after the learned potential's quench.", "known_error": "It was 4% from the measured density (root mean square) in 45 oxide glasses and dense films.", "g_per_cm3": 2.77}, "thermal_conductivity": {"method": "Calculated by the harmonic theory of Allen and Feldman, in r²SCAN+rVV10 without spin, by our plane-wave PAW DFT code. That relaxed the cell's atoms again at its volume, to 0.003 eV/Å, and found its force constants by perturbation theory, at 500 eV and Γ. They were interpolated to 4×4×4 wavevectors, with the long-ranged forces of the Born charges. A mode's diffusivity sums its couplings to the others by the heat flux, and we gave that sum's delta function a Gaussian's standard deviation of 1.4 meV, which is four spacings of the lower half of the modes. The modes have Bose–Einstein statistics, and the structure is frozen at every temperature. Anharmonicity, the long free paths of sound waves, any electrons' heat and a film's interfaces are left out.", "known_error": "It usually reads low, and it failed its check on films. For about 55 bulk oxide glasses at room temperature, it gave a median 0.8 of the measured value, and 0.65 to 1.1 for eight in ten. About a quarter of those were measured as diffusivities, which we multiplied by our own heat capacities. For 19 oxide and nitride films the median was 0.8 too, but that range was 0.5 to 1.6, and it predicted the changes between one laboratory's films no better than assuming none. In–Zn and In–Ga–Zn oxides read 0.45 to 0.75, and no oxide of Hf or Zr could be checked. Other temperatures are nearly unchecked, and the cold values can be much lower still, as Si₃N₄'s was at 100 K.", "at_300_k_w_per_m_k": 0.697, "along_x_y_and_z_at_300_k_w_per_m_k": [0.593, 0.737, 0.76], "by_temperature_w_per_m_k": {"100 K": 0.403, "150 K": 0.526, "200 K": 0.603, "250 K": 0.657, "300 K": 0.697, "400 K": 0.752, "500 K": 0.788, "600 K": 0.812}}, "dielectric_response": {"method": "Perturbation theory in r²SCAN+rVV10 by our DFT code, on a shifted 2×2×2 mesh, with the ions' part from the harmonic modes at Γ. One soft mode can dominate that part in a cell.", "known_error": "These weren't themselves checked against measurements. In 356 oxide cells both constants were a median 2% above those of a method in VASP, whose static constant erred by about 25% against measured oxides. That one was 1.6 to 1.8 times too high for five of nine films with much La or Zr, and only 0.4 to 0.6 of the four highest measured constants, those of Nb₂O₅, SrTa₂O₆, LaLuO₃ and a bismuth borate.", "electronic_dielectric_constant": 2.29, "static_dielectric_constant": 4.25, "mean_born_charges_e": {"Ge": 3.17, "O": -1.61, "Si": 3.24}}, "run_times": ["r²SCAN+rVV10 relaxation, perturbation theory with a field and Allen–Feldman sums in our DFT code (99 atoms): 505 s on 16 vCPUs (AMD EPYC)."]}